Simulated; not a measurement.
{"formula": "Ca2In8Al", "space_group": "P4/mmm", "property": "plasma frequency and Fermi velocity", "method": {"name": "r²SCAN", "program": "The DFT code and BoltzTraP2 26.3.1", "known_error": "In our tests on 28 metals, its plasma frequencies missed the measured ones by 13% in the median and were mostly too high, most of all in the magnets Fe and FeSn, at 1.7 and 2.6 times the measured."}, "notes": ["BoltzTraP2 interpolated the bands from 8932 irreducible k-points. The sums over the Fermi surface are at 300 K, without spin–orbit coupling. The plasma frequency is Drude's, unscreened. All electrons are taken to have one mean free path λ, which isn't calculated. Correlations that make electrons heavier are left out."], "structure": {"cell": {"a": 4.815, "c": 12.203}, "sites": [["Ca", "2g", 0, 0, 0.3118], ["In", "2e", 0, 0.5, 0.5], ["In", "2h", 0.5, 0.5, 0.3091], ["In", "4i", 0, 0.5, 0.13], ["Al", "1a", 0, 0, 0]], "relaxed_in": "r²SCAN", "starting_structure": "a calculated one from the Alexandria database"}, "values": {"plasma_frequency_eV": 5.9, "rms_fermi_velocity_1e5_m_per_s": 9.05, "resistivity_times_mean_free_path_1e-16_ohm_m2": 13.7, "lowest_plasma_frequency_eV": 5.52, "highest_plasma_frequency_eV": 6.07, "resistivity_times_mean_free_path_along_best_axis_1e-16_ohm_m2": 13.6, "resistivity_times_mean_free_path_along_worst_axis_1e-16_ohm_m2": 14.0}, "ground_state": {"method": "r²SCAN", "program": "dft", "energy_above_hull_meV_per_atom": 57, "magnetic_order": "none"}, "notes_on_the_results": {"notes": ["The plasma frequency is 6.07 eV in the ab plane and 5.52 along c, with a root mean square of 5.90. On their own k-mesh, these sums have 0.42 states per eV and atom at the Fermi level.", "The resistivity times λ is 13.6 × 10⁻¹⁶ Ω m² in the ab plane and 14.0 along c, with a harmonic mean of 13.7."]}, "run_times": {"this_property": ["r²SCAN single point with band energies (11 atoms, 192 k-points, bands at 40 k-points): 25 s on 4 vCPUs (AMD EPYC).", "r²SCAN single point with band energies, 16 runs (11 atoms, 192 k-points): from 10 s (bands at 84 k-points) to 69 s (bands at 2,233 k-points) on 16 vCPUs (AMD EPYC), summing to 9.1 min.", "BoltzTraP2, band interpolation and Boltzmann transport, 5 runs (11 atoms, 6 bands): from 6 s (40 irreducible k-points) to 20 s (1,245 irreducible k-points) on 4 vCPUs (AMD EPYC), summing to 50 s.", "BoltzTraP2, band interpolation and Boltzmann transport, 2 runs (11 atoms, 6 bands): 54 s (3,200 irreducible k-points) and 7.0 min (8,932 irreducible k-points) on 32 vCPUs.", "Together these used 6.7 vCPU-hours."]}}